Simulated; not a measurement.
{"formula": "BiZn2IrO8", "space_group": "Cmmm", "property": "Bader charges", "method": {"name": "r²SCAN, with Bader's analysis of the density", "program": "our DFT code", "known_error": "In our tests on over 100 crystals, our DFT code's and VASP's mean charges of an element differed by 0.01 e in the median, and by about 0.3 e at most, in perchlorates, where our DFT code's match a calculation with all the electrons."}, "notes": ["Sites are numbered by element in the order of the structure's list, and are given only where an element's atoms differ by 0.05 e or more.", "A Bader charge is not an oxidation state: in a salt it's usually smaller, and in an alloy it also counts how the atoms share the space.", "Our own script averages the atoms' charges, and gives any maximum of the density on a bond between two like atoms of a non-metal or metalloid to those atoms.", "Electrons between the atoms, as in an electride, count as an atom's unless the density has a maximum there.", "The values leave out spin–orbit coupling."], "caution": "The crystal's structure or ground state is in some doubt; see the notes after the results.", "structure": {"cell": {"a": 6.494, "b": 6.622, "c": 6.436}, "sites": [["Bi", "2a", 0, 0, 0], ["Zn", "4l", 0, 0.5, 0.249], ["Ir", "2d", 0, 0, 0.5], ["O", "4g", 0.3123, 0, 0], ["O", "4h", 0.2794, 0, 0.5], ["O", "8n", 0, 0.1942, 0.2752]], "relaxed_in": "r²SCAN", "starting_structure": "a calculated one from the Alexandria database"}, "values": {"mean_charges_e": {"Bi": 2.54, "Zn": 1.46, "Ir": 2.42, "O": -0.99}, "charges_of_unlike_sites_e": {"O1": -1.1, "O2": -0.86, "O3": -0.99}, "mean_basin_volumes_Å3": {"Bi": 13.3, "Zn": 8.6, "Ir": 10.2, "O": 12.2}}, "ground_state": {"method": "r²SCAN", "program": "our DFT code", "energy_above_hull_meV_per_atom": 81, "magnetic_order": "none"}, "notes_on_the_results": {"notes": ["The remaining notes are on the crystal's structure and ground state.", "The ground state's bands, in r²SCAN, touch or overlap only slightly, and that functional can close a real gap."]}, "run_times": {"this_property": ["Our DFT code, r²SCAN single point with Bader charges (12 atoms, 640 k-points): 25 s on 4 vCPUs (AMD EPYC)."]}}